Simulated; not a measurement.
{"material": "amorphous Si₈₉Al₁₁ oxynitride with 82% N", "family": "silicate glasses and oxynitrides", "design": {"base": "Si", "second": "Al", "second_percent": 11, "third": null, "third_percent": 0, "fourth": null, "fourth_percent": 0, "nitrogen": 82}, "nominal_atomic_percent": {"Al": 4.62, "N": 47.54, "O": 10.44, "Si": 37.4}, "method": "One cell of this glass, which learned potentials quenched from the melt and DFT then relaxed. One cell's values scatter about the glass's. Springs kept the hot anions from pairing. So fast a quench leaves more disorder than a real glass has, and the composition may really crystallise or unmix. VASP then calculated the cells in r²SCAN+rVV10 at one k-point, without spin. A cell counts as relaxed if no force is over 0.15 eV/Å. A learned potential proposes how the ions follow a strain or a field, and directions in which it slides are pinned. That can leave one cell's modulus a fifth too high. The moduli are Voigt's averages, an upper bound. Neighbours are counted within 1.32 times the cation's usual distance to its three nearest anions, and their means are over the cations. The mean bond length averages each kind of bond's median. The formation energy is from the elements' crystals and molecules, whose runs had their own cutoff and k-meshes, with no correction. The electrons' responses are plain r²SCAN's. The spectrum is of independent electrons on a finer mesh, with the empty bands raised by HSE06's shift. Tauc's line is fitted where α is 30,000 to 200,000 per cm, and no gap is given where it ends well below the cells' lowest transitions. The index is at 633 nm, from ε∞ in a finite field, with that spectrum's dispersion.", "check_against_measurements": {"summary": "Against measurements on dense films and bulk glasses of oxides and oxynitrides, this method's mean error, and its root-mean-square error in a change, were: density 1% low and 5% (45 cases); Young's modulus 18% low and 21% (29 cases); index 1% high and 3% (34 cases); dielectric constant κ 3% low and 37% (76 cases); Tauc gap 13% low and 23% (31 cases, and 1 with no value). Over amorphous materials of all sorts, they were 1% high and 2% for 50 bond lengths, and 1% high and 13% for 53 coordination numbers. No formation energy or thermal conductivity was compared.", "properties": {"density": {"bar": "met", "least_change_taken_as_resolved": "12%"}, "Young's modulus": {"bar": "missed, with an error in a change of 21% (23% among films), against a bar of 11% and 64% for predicting no change", "least_change_taken_as_resolved": "26%"}, "refractive index": {"bar": "missed, with an error in a change of 4.1% among films, against a bar of 3.5% and 19% for predicting no change", "least_change_taken_as_resolved": "7%"}, "dielectric constant κ": {"bar": "missed, with an error in a change of 37% (45% among films), against a bar of 15% and 90% for predicting no change", "least_change_taken_as_resolved": "57%"}, "Tauc gap": {"bar": "missed, with an error in a change of 23%, against a bar of 9% and 39% for predicting no change", "least_change_taken_as_resolved": "26%"}, "mean bond length": {"bar": "missed, with an error in a change of 2.7% among films, against a bar of 2% and 22% for predicting no change", "least_change_taken_as_resolved": "4%"}, "mean coordination number": {"bar": "missed, with an error in a change of 13% (15% among films), against a bar of 10% and 69% for predicting no change", "least_change_taken_as_resolved": "17%"}}}, "atoms_in_the_cell": {"Al": 4, "N": 48, "O": 10, "Si": 38}, "density_g_per_cm3": 2.945, "youngs_modulus_gpa": 226.377, "mean_coordination": 4.095, "mean_bond_length_angstrom": 1.745, "formation_energy_ev_per_atom": -1.358, "bulk_modulus_gpa": 149.155, "shear_modulus_gpa": 90.765, "failures": [], "structure_from_the_learned_potential": {"cubic_cell_side_angstrom": 10.427, "positions_angstrom": {"Al": [[9.993, 3.933, 1.405], [0.254, 2.554, 9.457], [7.6, 6.603, 0.682], [5.905, 1.808, 1.326]], "N": [[9.912, 4.761, 6.145], [1.162, 2.595, 5.628], [1.072, 3.692, 8.251], [9.666, 2.413, 2.389], [7.183, 3.155, 8.359], [5.605, 4.348, 3.482], [1.577, 4.236, 2.997], [6.332, 9.381, 8.987], [0.171, 0.977, 0.01], [3.887, 4.717, 1.261], [2.477, 9.936, 1.404], [6.495, 3.484, 0.817], [3.314, 6.585, 3.314], [2.621, 0.151, 6.551], [5.023, 4.403, 8.289], [0.325, 6.291, 9.508], [0.498, 7.202, 6.733], [1.791, 6.484, 1.42], [1.154, 0.57, 3.889], [5.453, 2.735, 5.871], [1.547, 8.763, 8.253], [7.681, 0.596, 7.027], [6.259, 7.158, 4.725], [2.426, 1.913, 1.774], [2.066, 5.27, 5.369], [7.19, 5.56, 6.807], [5.168, 7.106, 7.956], [0.149, 10.082, 6.265], [7.509, 1.078, 0.287], [5.634, 1.707, 3.107], [5.403, 10.012, 1.355], [2.57, 5.973, 8.52], [4.415, 5.846, 6.047], [2.769, 8.186, 5.618], [9.426, 5.828, 1.533], [9.144, 3.118, 10.351], [1.285, 3.907, 0.34], [4.235, 7.646, 0.351], [9.221, 0.018, 2.175], [6.344, 6.118, 1.924], [7.803, 8.512, 0.623], [5.159, 1.343, 8.099], [3.881, 9.685, 9.343], [2.4, 1.167, 9.256], [0.31, 6.519, 3.958], [8.149, 5.377, 4.106], [8.516, 7.911, 3.153], [3.841, 10.241, 3.891]], "O": [[8.178, 8.814, 5.689], [6.568, 9.68, 3.836], [8.018, 3.145, 5.771], [7.277, 5.76, 9.602], [5.197, 9.651, 6.379], [4.552, 1.856, 0.231], [10.366, 8.29, 1.092], [9.661, 2.262, 7.504], [3.45, 2.904, 4.239], [8.995, 0.877, 4.72]], "Si": [[9.001, 8.858, 1.784], [8.277, 4.744, 5.682], [8.882, 10.253, 5.96], [4.999, 8.237, 9.184], [9.248, 1.36, 1.024], [5.576, 4.564, 1.723], [3.527, 6.434, 1.488], [2.45, 3.639, 1.591], [8.059, 2.264, 7.117], [2.537, 0.519, 2.876], [0.518, 5.977, 5.588], [1.263, 8.725, 6.499], [5.379, 2.919, 7.448], [4.061, 5.734, 7.754], [0.277, 3.412, 6.838], [2.451, 10.135, 8.324], [0.291, 6.768, 0.708], [9.908, 1.033, 3.366], [1.226, 7.101, 8.313], [4.134, 1.086, 9.38], [2.09, 3.683, 4.585], [5.913, 6.622, 6.328], [1.437, 4.889, 9.34], [6.869, 9.83, 0.163], [6.728, 4.921, 8.367], [5.383, 0.052, 3.119], [1.683, 5.975, 3.059], [3.267, 6.552, 5.026], [3.893, 9.304, 0.739], [7.531, 2.823, 10.107], [1.778, 0.887, 0.49], [7.381, 8.395, 4.327], [5.129, 2.906, 4.267], [3.735, 9.654, 5.549], [9.223, 6.359, 3.214], [6.511, 5.775, 3.608], [1.265, 0.856, 5.604], [6.123, 10.427, 7.551]]}}, "structure_relaxed_by_dft": {"cubic_cell_side_angstrom": 10.421, "positions_angstrom": {"Al": [[9.992, 3.932, 1.393], [0.242, 2.549, 9.43], [7.599, 6.597, 0.677], [5.92, 1.784, 1.325]], "N": [[9.915, 4.764, 6.147], [1.171, 2.598, 5.621], [1.082, 3.691, 8.246], [9.649, 2.424, 2.387], [7.175, 3.145, 8.348], [5.6, 4.345, 3.483], [1.587, 4.233, 2.994], [6.327, 9.381, 8.981], [0.161, 0.976, 10.415], [3.881, 4.71, 1.254], [2.467, 9.929, 1.398], [6.487, 3.474, 0.824], [3.319, 6.598, 3.305], [2.613, 0.139, 6.547], [5.017, 4.398, 8.287], [0.316, 6.294, 9.503], [0.508, 7.209, 6.722], [1.784, 6.477, 1.423], [1.141, 0.576, 3.881], [5.465, 2.717, 5.872], [1.544, 8.771, 8.25], [7.674, 0.597, 7.022], [6.245, 7.157, 4.722], [2.418, 1.908, 1.765], [2.073, 5.269, 5.349], [7.19, 5.557, 6.806], [5.169, 7.097, 7.961], [0.149, 10.08, 6.257], [7.502, 1.075, 0.287], [5.64, 1.703, 3.109], [5.4, 10.007, 1.359], [2.559, 5.976, 8.514], [4.413, 5.837, 6.043], [2.784, 8.181, 5.618], [9.417, 5.819, 1.533], [9.134, 3.113, 10.34], [1.273, 3.905, 0.336], [4.241, 7.643, 0.361], [9.214, 0.026, 2.171], [6.343, 6.106, 1.918], [7.798, 8.497, 0.621], [5.151, 1.334, 8.097], [3.876, 9.668, 9.345], [2.401, 1.169, 9.253], [0.308, 6.517, 3.959], [8.143, 5.386, 4.115], [8.503, 7.908, 3.151], [3.832, 10.237, 3.885]], "O": [[8.177, 8.805, 5.69], [6.565, 9.676, 3.835], [8.019, 3.149, 5.763], [7.28, 5.739, 9.601], [5.198, 9.636, 6.376], [4.559, 1.843, 0.244], [10.356, 8.284, 1.099], [9.661, 2.267, 7.504], [3.455, 2.885, 4.234], [8.981, 0.875, 4.717]], "Si": [[8.991, 8.86, 1.784], [8.28, 4.749, 5.687], [8.876, 10.247, 5.963], [4.998, 8.229, 9.183], [9.234, 1.371, 1.013], [5.567, 4.556, 1.722], [3.522, 6.43, 1.487], [2.446, 3.633, 1.582], [8.054, 2.263, 7.105], [2.525, 0.517, 2.873], [0.527, 5.979, 5.587], [1.277, 8.732, 6.486], [5.371, 2.91, 7.449], [4.052, 5.728, 7.749], [0.289, 3.416, 6.831], [2.458, 10.131, 8.325], [0.287, 6.764, 0.711], [9.89, 1.044, 3.362], [1.21, 7.114, 8.312], [4.133, 1.09, 9.381], [2.099, 3.681, 4.572], [5.909, 6.616, 6.327], [1.431, 4.89, 9.337], [6.869, 9.817, 0.162], [6.724, 4.914, 8.358], [5.378, 0.05, 3.119], [1.684, 5.973, 3.07], [3.281, 6.556, 5.021], [3.886, 9.303, 0.743], [7.519, 2.831, 10.102], [1.764, 0.882, 0.483], [7.374, 8.389, 4.328], [5.137, 2.897, 4.27], [3.738, 9.648, 5.54], [9.216, 6.361, 3.217], [6.504, 5.774, 3.603], [1.263, 0.859, 5.594], [6.12, 10.416, 7.551]]}}, "run_times": ["melt and quench on the learned potential PET-MAD-S 1.6 (with VASP's single points, to correct its pressure), 6 runs (98 to 102 atoms): 3,548 to 6,134 s each on 4 vCPUs (AMD EPYC, Intel Xeon).", "r²SCAN+rVV10 relaxation in VASP, 6 runs (98 to 102 atoms): 244 to 397 s each on 16 vCPUs (AMD EPYC, Intel Xeon).", "r²SCAN response to a field in VASP, 4 runs (98 to 102 atoms): 904 to 1,037 s each on 16 vCPUs (AMD EPYC).", "r²SCAN+rVV10 force constants in VASP, 4 runs (98 to 102 atoms): 376 to 554 s each on 16 vCPUs (AMD EPYC).", "r²SCAN+rVV10 elastic constants in VASP, 6 runs (98 to 102 atoms): 556 to 1,007 s each on 16 vCPUs (AMD EPYC, Intel Xeon).", "HSE06 levels in VASP, 4 runs (98 to 102 atoms): 55 to 173 s each on 16 vCPUs (AMD EPYC, Intel Xeon).", "r²SCAN optical spectrum in VASP, 4 runs (98 to 102 atoms): 317 to 575 s each on 16 vCPUs (AMD EPYC)."]}